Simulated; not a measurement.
{"formula": "Se2Br2", "space_group": "P2_1/c", "property": "effective masses", "method": {"name": "r²SCAN+rVV10 without spin–orbit coupling or phonons, as the bare bands' conductivity masses, averaged over each edge's carriers at 300 K", "program": "The DFT code and BoltzTraP2 26.3.1", "known_error": "We have no test on crystals of molecules, whose masses depend strongly on the functional, and whose real carriers often hop as small polarons."}, "notes": ["A carrier's mass is the harmonic mean over directions.", "The distance to the next band is the least at one k-point, among the states within 0.1 eV of the edge.", "Coordinates of k are in the reciprocal axes of the conventional cell.", "The remaining notes are on the crystal's structure and ground state.", "A real form can lie above another if it is made at high pressure or temperature. DFT can also misrank two forms, as r²SCAN puts rutile above anatase, and hcp Co above bcc."], "caution": "The crystal's structure or ground state is in some doubt; see the notes after the results.", "structure": {"cell": {"a": 7.347, "b": 14.042, "c": 4.911, "beta": 95.43}, "sites": [["Se", "4e", 0.1063, 0.139, 0.4203], ["Se", "4e", 0.2938, 0.0441, 0.681], ["Br", "4e", 0.1678, 0.645, 0.8456], ["Br", "4e", 0.454, 0.1492, 0.0146]], "relaxed_in": "r²SCAN+rVV10", "starting_structure": "a measured one from the Crystallography Open Database"}, "values": {"electron_mass_mₑ": 0.98, "electron_masses_by_direction_mₑ": {"at 4° from [10−1]": 0.38, "at 26° from [101]": 4.3, "along b": 6.5}, "electron_density_of_states_mass_mₑ": 3.5, "effective_density_of_conduction_states_at_300_K_per_cm3": 1.7e+20, "conduction_bottom_at": "zone-boundary point k = (0, 0.5, 0.5)", "distance_to_the_next_conduction_band_eV": 0.0, "hole_mass_mₑ": 2.0, "hole_masses_by_direction_mₑ": {"at 8° from [10−1]": 1.2, "at 24° from the normal to the ab plane": 2.1, "along b": 5.6}, "hole_density_of_states_mass_mₑ": 3.0, "effective_density_of_valence_states_at_300_K_per_cm3": 1.3e+20, "valence_top_at": "near k = (0.46, 0.08, −0.4)", "distance_to_the_next_valence_band_eV": 0.0}, "ground_state": {"method": "r²SCAN+rVV10", "program": "dft", "energy_above_hull_meV_per_atom": 10, "magnetic_order": "none"}, "notes_on_the_results": {"notes": ["Two bands meet at the conduction bottom, to within 5 meV.", "The remaining notes are on the crystal's structure and ground state.", "Another structure of this formula, a measured one (COD 7222752) in space group Aea2, lies 9 meV per atom below the crystal.", "In our tests on crystals of molecules, so narrow a gap in r²SCAN+rVV10 was typically 25 to 40% narrower than HSE06's, which may itself be too narrow."]}, "run_times": {"this_property": ["r²SCAN+rVV10 single point with band energies, 6 runs (16 atoms, 20 k-points): from 7 s (bands at 44 k-points) to 60 s (bands at 320 k-points) on 16 vCPUs, summing to 3.3 min.", "r²SCAN+rVV10 single point with band energies (16 atoms, 20 k-points, bands at 2 k-points): 26 s on 4 vCPUs (Intel Xeon).", "BoltzTraP2, band interpolation and Boltzmann transport (16 atoms, 12 bands, 678 irreducible k-points): 19 s on 4 vCPUs (AMD EPYC).", "Together these used 56 vCPU-minutes."]}}